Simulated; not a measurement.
{"material": "amorphous Si₅₃Al₄₇ oxide", "family": "silicate glasses and oxynitrides", "design": {"base": "Si", "second": "Al", "second_percent": 47, "third": null, "third_percent": 0, "fourth": null, "fourth_percent": 0, "nitrogen": 0}, "nominal_atomic_percent": {"Al": 17.0, "O": 63.83, "Si": 19.17}, "method": "One cell of this glass, which learned potentials quenched from the melt and DFT then relaxed. One cell's values scatter about the glass's. Springs kept the hot anions from pairing. So fast a quench leaves more disorder than a real glass has, and the composition may really crystallise or unmix. VASP then calculated the cells in r²SCAN+rVV10 at one k-point, without spin. A cell counts as relaxed if no force is over 0.15 eV/Å. A learned potential proposes how the ions follow a strain or a field, and directions in which it slides are pinned. That can leave one cell's modulus a fifth too high. The moduli are Voigt's averages, an upper bound. Neighbours are counted within 1.32 times the cation's usual distance to its three nearest anions, and their means are over the cations. The mean bond length averages each kind of bond's median. The formation energy is from the elements' crystals and molecules, whose runs had their own cutoff and k-meshes, with no correction. The electrons' responses are plain r²SCAN's. The spectrum is of independent electrons on a finer mesh, with the empty bands raised by HSE06's shift. Tauc's line is fitted where α is 30,000 to 200,000 per cm, and no gap is given where it ends well below the cells' lowest transitions. The index is at 633 nm, from ε∞ in a finite field, with that spectrum's dispersion.", "check_against_measurements": {"summary": "Against measurements on dense films and bulk glasses of oxides and oxynitrides, this method's mean error, and its root-mean-square error in a change, were: density 1% low and 5% (45 cases); Young's modulus 18% low and 21% (29 cases); index 1% high and 3% (34 cases); dielectric constant κ 3% low and 37% (76 cases); Tauc gap 13% low and 23% (31 cases, and 1 with no value). Over amorphous materials of all sorts, they were 1% high and 2% for 50 bond lengths, and 1% high and 13% for 53 coordination numbers. No formation energy or thermal conductivity was compared.", "properties": {"density": {"bar": "met", "least_change_taken_as_resolved": "12%"}, "Young's modulus": {"bar": "missed, with an error in a change of 21% (23% among films), against a bar of 11% and 64% for predicting no change", "least_change_taken_as_resolved": "26%"}, "refractive index": {"bar": "missed, with an error in a change of 4.1% among films, against a bar of 3.5% and 19% for predicting no change", "least_change_taken_as_resolved": "7%"}, "dielectric constant κ": {"bar": "missed, with an error in a change of 37% (45% among films), against a bar of 15% and 90% for predicting no change", "least_change_taken_as_resolved": "45%"}, "Tauc gap": {"bar": "missed, with an error in a change of 23%, against a bar of 9% and 39% for predicting no change", "least_change_taken_as_resolved": "26%"}, "mean bond length": {"bar": "missed, with an error in a change of 2.7% among films, against a bar of 2% and 22% for predicting no change", "least_change_taken_as_resolved": "4%"}, "mean coordination number": {"bar": "missed, with an error in a change of 13% (15% among films), against a bar of 10% and 69% for predicting no change", "least_change_taken_as_resolved": "17%"}}}, "atoms_in_the_cell": {"Al": 18, "O": 65, "Si": 19}, "density_g_per_cm3": 2.541, "youngs_modulus_gpa": 85.204, "mean_coordination": 4.216, "mean_bond_length_angstrom": 1.709, "formation_energy_ev_per_atom": -3.036, "bulk_modulus_gpa": 51.758, "shear_modulus_gpa": 34.759, "failures": [], "structure_from_the_learned_potential": {"cubic_cell_side_angstrom": 11.073, "positions_angstrom": {"Al": [[10.499, 8.018, 2.756], [0.67, 5.471, 6.585], [6.882, 2.44, 9.78], [7.257, 8.568, 7.895], [7.469, 1.306, 1.074], [7.506, 8.117, 4.664], [9.28, 3.556, 10.543], [1.994, 9.218, 7.572], [2.87, 0.197, 0.03], [2.406, 9.344, 2.394], [10.376, 4.729, 1.745], [10.808, 7.027, 8.588], [6.916, 5.002, 8.458], [0.004, 10.558, 0.866], [2.813, 6.254, 7.94], [3.073, 5.578, 4.795], [0.477, 2.207, 10.764], [6.361, 10.225, 2.379]], "O": [[2.479, 10.849, 7.965], [6.72, 9.681, 4.439], [7.252, 0.598, 6.111], [10.899, 6.047, 2.881], [8.819, 9.054, 8.496], [1.093, 8.436, 3.326], [10.96, 3.75, 0.399], [7.977, 4.065, 9.485], [5.432, 0.51, 2.923], [3.041, 7.28, 4.589], [3.456, 2.415, 8.185], [8.155, 2.678, 4.851], [10.486, 9.971, 2.429], [5.793, 3.556, 8.742], [3.321, 8.038, 1.786], [2.375, 4.386, 3.69], [4.719, 0.064, 5.409], [2.479, 5.353, 6.402], [6.638, 6.828, 8.794], [3.038, 7.928, 7.987], [4.235, 10.571, 10.312], [9.796, 6.641, 9.878], [10.005, 6.239, 7.209], [3.043, 10.55, 3.439], [3.659, 2.058, 4.136], [3.916, 5.161, 8.637], [1.461, 9.061, 5.917], [9.452, 1.877, 6.855], [10.268, 9.814, 10.619], [7.958, 7.712, 6.379], [1.001, 1.929, 7.497], [6.124, 9.49, 6.987], [4.967, 7.278, 10.988], [1.079, 5.948, 8.298], [0.509, 6.697, 5.175], [7.551, 7.285, 0.114], [8.994, 5.138, 0.715], [11.013, 1.168, 0.884], [3.486, 1.417, 1.074], [7.565, 5.13, 6.877], [8.367, 2.0, 10.769], [6.369, 9.154, 9.619], [9.404, 0.25, 4.638], [8.047, 10.835, 2.389], [10.461, 2.61, 9.333], [3.83, 3.457, 10.569], [6.53, 10.886, 0.57], [6.373, 0.812, 9.237], [7.076, 4.524, 3.29], [11.01, 4.332, 5.484], [9.059, 8.669, 3.823], [6.009, 2.39, 0.356], [10.457, 0.101, 8.4], [4.435, 3.558, 2.087], [1.769, 10.163, 0.913], [9.735, 4.052, 3.273], [5.883, 8.63, 2.032], [6.433, 6.814, 4.391], [9.87, 7.607, 1.229], [5.166, 6.119, 2.227], [8.105, 2.38, 2.238], [9.05, 6.021, 4.803], [1.855, 1.307, 9.965], [0.322, 8.726, 8.469], [4.686, 4.725, 4.38]], "Si": [[9.205, 10.322, 3.377], [8.197, 3.386, 3.42], [10.156, 9.731, 9.043], [4.449, 2.648, 0.761], [4.162, 3.641, 8.996], [9.052, 6.727, 0.2], [4.803, 7.55, 1.543], [10.469, 5.319, 4.335], [8.583, 1.324, 5.601], [5.825, 10.69, 10.158], [6.155, 10.515, 5.775], [3.713, 3.523, 3.51], [4.169, 0.505, 3.927], [5.907, 5.585, 3.549], [2.271, 1.306, 8.307], [6.316, 7.609, 10.224], [10.555, 1.645, 7.987], [8.621, 6.195, 6.364], [1.587, 7.92, 4.833]]}}, "structure_relaxed_by_dft": {"cubic_cell_side_angstrom": 11.041, "positions_angstrom": {"Al": [[10.463, 7.99, 2.765], [0.681, 5.435, 6.589], [6.886, 2.422, 9.739], [7.228, 8.534, 7.873], [7.473, 1.286, 1.062], [7.486, 8.098, 4.658], [9.265, 3.553, 10.513], [1.976, 9.193, 7.567], [2.854, 0.187, 0.01], [2.374, 9.317, 2.374], [10.374, 4.718, 1.743], [10.789, 6.998, 8.587], [6.89, 4.975, 8.428], [11.04, 10.539, 0.863], [2.822, 6.239, 7.935], [3.074, 5.573, 4.789], [0.506, 2.226, 10.735], [6.339, 10.194, 2.375]], "O": [[2.477, 10.821, 7.924], [6.694, 9.658, 4.417], [7.207, 0.601, 6.095], [10.892, 6.034, 2.874], [8.787, 9.033, 8.46], [1.085, 8.412, 3.327], [10.963, 3.76, 0.397], [7.958, 4.06, 9.464], [5.412, 0.513, 2.919], [3.053, 7.276, 4.585], [3.45, 2.416, 8.131], [8.105, 2.686, 4.834], [10.464, 9.955, 2.431], [5.79, 3.519, 8.703], [3.279, 8.002, 1.775], [2.366, 4.402, 3.671], [4.676, 0.054, 5.396], [2.49, 5.335, 6.397], [6.611, 6.801, 8.749], [3.031, 7.913, 7.973], [4.222, 10.526, 10.272], [9.765, 6.623, 9.869], [9.992, 6.224, 7.199], [3.012, 10.521, 3.415], [3.627, 2.057, 4.127], [3.945, 5.157, 8.617], [1.439, 9.044, 5.914], [9.395, 1.891, 6.854], [10.212, 9.793, 10.601], [7.934, 7.689, 6.364], [0.992, 1.935, 7.449], [6.09, 9.45, 6.969], [4.916, 7.247, 10.939], [1.092, 5.916, 8.301], [0.532, 6.66, 5.171], [7.49, 7.213, 0.116], [8.969, 5.103, 0.73], [11.014, 1.18, 0.886], [3.471, 1.398, 1.063], [7.554, 5.101, 6.853], [8.367, 1.981, 10.724], [6.354, 9.113, 9.591], [9.373, 0.273, 4.636], [8.025, 10.806, 2.378], [10.45, 2.626, 9.306], [3.819, 3.436, 10.527], [6.514, 10.844, 0.567], [6.372, 0.796, 9.195], [7.067, 4.526, 3.25], [10.981, 4.305, 5.485], [9.037, 8.656, 3.833], [6.004, 2.369, 0.345], [10.431, 0.109, 8.379], [4.423, 3.544, 2.075], [1.754, 10.122, 0.887], [9.721, 4.041, 3.269], [5.844, 8.608, 2.007], [6.406, 6.804, 4.379], [9.787, 7.589, 1.259], [5.138, 6.096, 2.214], [8.099, 2.367, 2.223], [9.037, 6.016, 4.787], [1.856, 1.309, 9.918], [0.327, 8.701, 8.468], [4.68, 4.707, 4.373]], "Si": [[9.183, 10.307, 3.377], [8.181, 3.381, 3.398], [10.119, 9.708, 9.02], [4.443, 2.625, 0.752], [4.165, 3.625, 8.957], [9.004, 6.695, 0.215], [4.764, 7.522, 1.528], [10.457, 5.303, 4.331], [8.537, 1.338, 5.593], [5.815, 10.649, 10.121], [6.116, 10.479, 5.759], [3.695, 3.519, 3.493], [4.138, 0.507, 3.913], [5.891, 5.571, 3.534], [2.264, 1.31, 8.258], [6.273, 7.569, 10.183], [10.519, 1.654, 7.963], [8.606, 6.177, 6.351], [1.59, 7.905, 4.829]]}}, "run_times": ["melt and quench on the learned potential PET-MAD-S 1.6, 6 runs (97 to 102 atoms): 3,425 to 6,563 s each on 4 vCPUs (AMD EPYC, Intel Xeon).", "r²SCAN+rVV10 relaxation in VASP, 6 runs (97 to 102 atoms): 187 to 408 s each on 16 vCPUs (AMD EPYC, Intel Xeon).", "r²SCAN response to a field in VASP, 4 runs (97 to 102 atoms): 554 to 1,628 s each on 16 vCPUs (AMD EPYC, Intel Xeon).", "r²SCAN+rVV10 force constants in VASP, 4 runs (97 to 102 atoms): 451 to 645 s each on 16 vCPUs (AMD EPYC, Intel Xeon).", "r²SCAN+rVV10 elastic constants in VASP, 6 runs (97 to 102 atoms): 602 to 938 s each on 16 vCPUs (AMD EPYC, Intel Xeon).", "HSE06 levels in VASP, 4 runs (97 to 102 atoms): 114 to 128 s each on 16 vCPUs (AMD EPYC, Intel Xeon).", "r²SCAN optical spectrum in VASP, 4 runs (97 to 102 atoms): 346 to 693 s each on 16 vCPUs (AMD EPYC, Intel Xeon).", "r²SCAN response to a field in VASP (again, by damped steps, as the Born charges had missed their sum rule), 3 runs (97 to 102 atoms): 1,626 to 2,547 s each on 16 vCPUs (AMD EPYC)."]}